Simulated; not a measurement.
{"formula": "C4H4CdN4O6", "space_group": "P2_1/c", "property": "surface energy and band edges", "of": {"face": "(0 1 0)", "termination": "O, with O (out of NO) at 0.52 Å, NO at 0.90 Å, N (out of NO) at 1.36 Å, O at 1.49 Å, O at 1.72 Å and HO at 2.06 Å beneath it as cut"}, "method": {"name": "r²SCAN+rVV10 on a slab", "program": "dft"}, "notes": ["The cut isn't flat, but goes round some atoms.", "The cut breaks 4.5 Cd–O (2.39 to 2.59 Å) bonds per nm², for the two new faces together.", "The slab is bare and stoichiometric. A learned potential (PET-OMat) chose its cut and starting positions, from which r²SCAN+rVV10 relaxed it, with its middle held.", "The remaining notes are on the crystal's structure and ground state.", "The gap in r²SCAN+rVV10 is typically 20 to 30% too narrow, by our tests."], "caution": "Some of these results are doubtful; see the notes after them.", "values": {"surface_energy_J_per_m2": null, "ionisation_energy_eV": null, "electron_affinity_eV": null}, "structure": {"cell": {"a": 7.049, "b": 9.264, "c": 14.266, "beta": 118.25}, "sites": [["Cd", "4e", 0.1423, 0.0656, 0.2844], ["C", "4e", 0.1212, 0.0534, 0.5976], ["C", "4e", 0.1335, 0.0357, 0.9619], ["C", "4e", 0.1739, 0.0756, 0.5165], ["C", "4e", 0.1836, 0.0659, 0.0663], ["O", "4e", 0.023, 0.7025, 0.7494], ["O", "4e", 0.2657, 0.6287, 0.3101], ["O", "4e", 0.2695, 0.7446, 0.5905], ["O", "4e", 0.3615, 0.6458, 0.8255], ["O", "4e", 0.4218, 0.1937, 0.278], ["O", "4e", 0.4778, 0.1683, 0.4398], ["N", "4e", 0.0495, 0.0303, 0.1043], ["N", "4e", 0.0531, 0.0222, 0.4191], ["N", "4e", 0.2211, 0.7412, 0.7959], ["N", "4e", 0.4521, 0.7075, 0.1228], ["H", "4e", 0.2217, 0.0972, 0.6762], ["H", "4e", 0.2431, 0.0652, 0.9316], ["H", "4e", 0.3165, 0.1354, 0.5311], ["H", "4e", 0.3346, 0.1172, 0.12]], "relaxed_in": "r²SCAN+rVV10", "starting_structure": "a measured one from the Crystallography Open Database", "slab": {"atoms": 228, "thickness_A": 27.8, "surface_cell": {"a": 7.05, "b": 12.57, "gamma": 91.4}}}, "ground_state": {"method": "r²SCAN+rVV10", "program": "dft", "energy_above_hull_meV_per_atom": 601, "magnetic_order": "none"}, "notes_on_the_results": {"notes": ["More than 3.5 Å below the face, neighbouring atoms move 2.0 Å against each other as the slab relaxes, so it may no longer be a piece of this crystal. So its figures are unreliable, and none is given as a value."], "on_the_method": {"known_error": "None applies, since it gives no value."}}, "run_times": {"this_property": ["The learned potential PET-OMat, first guess at the structure, which DFT may not use (76 atoms): 34 s on 4 vCPUs (Intel Xeon).", "The learned potential PET-OMat, screening and relaxations of candidate slabs, 5 runs: from 14 s (at most 128 atoms) to 16 min (at most 200 atoms, 6 faces) on 16 vCPUs, summing to 35 min.", "r²SCAN+rVV10 relaxation in a fixed cell, 7 runs (cell with vacuum): from 84 s (76 atoms, 6 k-points, 12 steps) to 7.9 min (152 atoms, 6 k-points, 21 steps) on 16 vCPUs, summing to 25 min.", "r²SCAN+rVV10 single point, 13 runs: from 9 s (76 atoms, 18 k-points) to 3.4 min (228 atoms, 6 k-points, cell with vacuum) on 16 vCPUs, summing to 11 min.", "r²SCAN+rVV10 single point with band energies, 5 runs: from 7 s (76 atoms, 12 k-points, bands at 1 k-point) to 5.3 min (228 atoms, 6 k-points, bands at 17 k-points, cell with vacuum) on 16 vCPUs, summing to 12 min.", "HSE06 single point with band energies (76 atoms, 12 k-points, bands at 4 k-points): 77 s on 32 vCPUs (Intel Xeon).", "HSE06 single point, 2 runs (cell with vacuum): 39 s (76 atoms, 4 k-points) and 4.2 min (152 atoms, 2 k-points) on 16 vCPUs.", "Together these used 24 vCPU-hours.", "These runs were for 4 cuts of its faces together."]}}